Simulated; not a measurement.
{"formula": "Cs2Zn3RhF12", "space_group": "R-3m", "property": "orbital make-up of the electronic states", "method": {"name": "r²SCAN, with Löwdin's projections of the states", "program": "our DFT code", "known_error": "In our tests on 61 crystals, our DFT code and VASP agreed within 0.05 eV on a centre and 1 point on a share nine times in ten, but another choice of orbitals often changes a share by 10 to 60% of itself, and typically moves a centre by 0.1 eV, or by 0.3 for an early metal's d and 0.7 for a metal's p."}, "notes": ["Our DFT code projects the states on free atoms' orbitals, made orthogonal by Löwdin's method, and our own script averages over energy, so counts and shares are approximate.", "A shell's centre is the mean energy of the middle 80% of its filled states, over all its element's atoms, and its marks are the means around their 10% and 90% points. Its count includes its share of the bonds, so a formally empty shell has one too.", "What a shell has below the lowest energy that is counted, as in the 2s bands of N, O and F, is left out, so its count can be short.", "In our tests against measurement (in arXiv:1505.05245 and arXiv:2007.11150), r²SCAN put the d states of Zn and Cd 1.6 to 3.2 eV too high.", "Energies are from the Fermi level, and states are counted down to −12 eV, or −17 for Cs 5p and Zn 3d. A shell may have gaps between its marks, so its centre is a mean and needn't be a level. Weight in a distant band can pull a mark far out, and the centre too.", "Densities of states are of both spins, and are converged to about 5%, except beside narrow peaks and in dips. Those at the Fermi level are averaged over about 0.1 eV, so beside a steep edge they take in its tail.", "The empty d shell of Cs isn't projected on, though those of Ca, Sr and Ba are. So the other atoms' figures take in part of that weight, and can read up to about a fifth higher than they would beside one of those three.", "The rest of the states lies in shells that aren't named, such as most elements' outer s, or in no orbital, as between the atoms. Most metals' empty p shells aren't projected on, so their neighbours' counts and shares take in part of that weight.", "These states are calculated without spin–orbit coupling, which would split Cs 5p.", "The remaining notes are on the crystal's structure and ground state.", "Without a U, r²SCAN can turn an insulating oxide or halide with moments into a metal.", "r²SCAN can give a metal moments that are too large, or that the real one lacks, and can choose the wrong order."], "caution": "The crystal's structure or ground state is in some doubt; see the notes after the results.", "values": {"filled_shells": {"Cs 5p": {"electrons_per_atom": 6.0, "centre_eV": -6.3, "lower_mark_eV": -6.5, "upper_mark_eV": -5.4}, "Zn 3d": {"electrons_per_atom": 9.9, "centre_eV": -3.64, "lower_mark_eV": -5.3, "upper_mark_eV": -1.6}, "Rh 4d": {"electrons_per_atom": 6.7, "centre_eV": -3.39, "lower_mark_eV": -6.9, "upper_mark_eV": -0.5}, "F 2p": {"electrons_per_atom": 5.7, "centre_eV": -3.57, "lower_mark_eV": -6.0, "upper_mark_eV": -1.5}}, "states_at_the_fermi_level_per_eV_per_atom": 0.27, "mean_states_per_eV_per_atom_in_ranges_from_the_fermi_level": {"−1.5 to 0 eV": 0.41, "−0.3 to 0 eV": 0.15, "0 to 0.3 eV": 0.18, "0 to 1.5 eV": 0.036}, "shares_at_the_fermi_level_percent": {"Rh 4d": 51, "F 2p": 37, "Zn 3d": 10, "the rest": 1}, "states_at_the_fermi_level_per_eV_per_atom_of_its_element": {"Zn 3d": 0.17, "Rh 4d": 2.51, "F 2p": 0.15}}, "structure": {"cell": {"a": 7.298, "c": 18.735}, "sites": [["Cs", "6c", 0, 0, 0.3883], ["Zn", "9d", 0.5, 0, 0.5], ["Rh", "3a", 0, 0, 0], ["F", "18h", 0.1277, 0.8723, 0.944], ["F", "18h", 0.1303, 0.8697, 0.1886]], "relaxed_in": "r²SCAN", "starting_structure": "a calculated one from the Alexandria database"}, "ground_state": {"method": "r²SCAN", "program": "our DFT code", "energy_above_hull_meV_per_atom": 29, "magnetic_order": "ferromagnetic", "kind_of_order_is_decided_in_this_method": false}, "notes_on_the_results": {"notes": ["Within 1.5 eV of the Fermi level the density of states, per eV and atom and averaged over about 0.1 eV, is highest (0.78) at −1.05 eV. It stays above half of that from −1.18 to −0.38 eV. Within 1.5 eV of the Fermi level it is lowest (0.000) at +1.25 eV.", "The remaining notes are on the crystal's structure and ground state.", "The magnetic order is undecided, since the lowest states are too close to rank with confidence. The spins lie 7.3 Å or more apart and hardly couple, so they would be paramagnetic at all but the lowest temperatures.", "A distortion to a lower symmetry strains the crystal by up to 0.3% and shifts atoms by up to 0.04 Å, which is averaged out in the structure that is given.", "The ground state's Fermi level lies about 0.1 eV below a gap of about 2.3 eV, with 1 hole between them for every 18 atoms.", "The ground state leaves out spin–orbit coupling, which is strong on Rh, and can change or remove the moments, and with them the order and any gap."]}, "run_times": {"this_property": ["Our DFT code, r²SCAN single point with density of states (18 atoms, 6×6×6 k-mesh, 11×11×11 k-mesh for the density of states, spin-polarised): 2.8 min on 16 vCPUs (Intel Xeon)."]}}